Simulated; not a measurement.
{"formula": "Ba2Ga2Ge", "space_group": "C2/m", "property": "optical response and colour of a metal", "method": {"name": "r²SCAN", "program": "dft", "known_error": "In our tests on 21 metals, its reflectance near 633 nm missed the measured one by 4 percentage points in the median, but by 19 to 28 in copper, TiN and AuAl₂, and in an earlier test by 38 in VN."}, "notes": ["The spectrum is that of independent particles, without local fields or spin–orbit coupling. The free electrons' damping isn't calculated, but taken as 0.1 eV. The transitions between bands are smeared by 0.1 eV, and their lifetimes, which would smooth peaks and dips, are left out.", "A reflectance is a flat surface's at normal incidence, and the colour is that of its mirror reflection in daylight. They and ε are means over polarisations. The film is free-standing and has that mean ε, and the sunlight is AM1.5G. The sphere is far smaller than the wavelength, and a value for a range is a mean over photon energy. The dip is the lowest clear local minimum from 390 to 750 nm, and its place is only rough.", "The lowest plasmon is taken as the first energy at which ε₁ rises through zero with an ε₂ under 2, or under 5 if that zero is sharp. The strongest peak of energy loss can lie far higher. Over 8 eV ε₁ often grazes zero, so the plasmon can be many eV wide, and another zero could have counted. Its energy hasn't been tested against measurement."], "structure": {"cell": {"a": 12.766, "b": 4.341, "c": 11.909, "beta": 110.23}, "sites": [["Ba", "4i", 0.0989, 0, 0.3997], ["Ba", "4i", 0.2912, 0, 0.8612], ["Ga", "4i", 0.0255, 0, 0.9098], ["Ga", "4i", 0.3752, 0, 0.3661], ["Ge", "4i", 0.4327, 0, 0.1795]], "relaxed_in": "r²SCAN", "starting_structure": "a calculated one from the Alexandria database"}, "values": {"unscreened_plasma_energy_of_free_electrons_eV": 2.36, "least_unscreened_plasma_energy_over_polarisations_eV": 1.57, "polarisation_of_plasmon_and_onset": "in the direction in which the crystal conducts best", "lowest_plasmon_eV": 10.63, "interband_onset_eV": null, "reflectance_percent": {"450 nm": 43, "550 nm": 45, "633 nm": 44, "650 nm": 43}, "permittivity_at_633_nm": {"ε1": 5.2, "ε2": 15}, "dip_in_reflectance": {"wavelength_nm": 390, "reflectance_percent": 40}, "interband_ε2": {"0.5 eV": 27, "0.75 eV": 18, "1 eV": 17, "1.25 eV": 18, "1.5 eV": 16, "2 eV": 15, "3 eV": 10, "5 eV": 6.0}, "colour_CIELAB": {"L*": 73, "a*": -1, "b*": 2, "C*": 2}, "sunlight_absorbed_by_an_opaque_piece_percent": 54, "daylight_through_a_10_nm_film_percent": 31, "width_of_hyperbolic_range_eV": 0.0, "absorption_of_a_small_sphere_in_water_um2_per_um3": {"400 to 700 nm": 17, "700 to 1350 nm": 6.7}, "mean_interband_ε2_from_800_to_2500_nm": 19}, "ground_state": {"method": "r²SCAN", "program": "dft", "energy_above_hull_meV_per_atom": 77, "magnetic_order": "none"}, "notes_on_the_results": {"notes": ["The free electrons' plasma energy is 2.36 eV (3.4 along b, 1.6 nearly perpendicular to the bc plane and 1.6 at 7° from c). The plasmon is given for light polarised in the direction in which the crystal conducts best. That polarisation's ε₁ first rises through zero at 0.86 eV, but with an ε₂ of 13 that is too damped to count as a plasmon. The lowest zero that is sharp, or has little loss, is the plasmon at 10.63 eV.", "For light polarised in the direction in which the crystal conducts best, the ε₂ of the transitions between bands is already over 1 at 0.3 eV, the lowest energy that is looked at, so no onset is given. A clear window, in which it stays under 1 just above the plasmon, is looked for only where the plasmon lies under 5 eV.", "At 633 nm, depending on the polarisation, the reflectance runs from 39 to 49%, a contrast of 9 points by the unrounded values.", "The absorption of a small sphere of it in water has no strong, clear peak between 0.5 and 5 eV, but rises to 83 μm² per μm³ by 5 eV. The sphere's plasmon needs ε₁ near −3.5 and a small ε₂.", "From 2.77 eV to 5.21 eV, ε₁ is negative for one polarisation and positive for another, and that is the widest of several such stretches. But to count as hyperbolic it has to be larger in size than ε₂ in both, and no such range is 0.05 eV wide. Within that stretch it comes nearest at 4.20 eV, where ε is −3.3 + 6.5i along b and 3.3 + 6.6i at 32° from a."]}, "run_times": {"this_property": ["r²SCAN single point with independent-particle optics (10 atoms, 200 k-points, 100-point k-mesh for the optics, 165 bands, k·p interpolation between the k-points): 49 s on 16 vCPUs (AMD EPYC)."]}}